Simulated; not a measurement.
{"formula": "AgHgCl4", "space_group": "P2_1/c", "property": "orbital make-up of the electronic states", "method": {"name": "r²SCAN+rVV10, with Löwdin's projections of the states", "program": "our DFT code", "known_error": "In our tests on 61 crystals, our DFT code and VASP agreed within 0.05 eV on a centre and 1 point on a share nine times in ten, but another choice of orbitals often changes a share by 10 to 60% of itself, and typically moves a centre by 0.1 eV, or by 0.3 for an early metal's d and 0.7 for a metal's p."}, "notes": ["Our DFT code projects the states on free atoms' orbitals, made orthogonal by Löwdin's method, and our own script averages over energy, so counts and shares are approximate.", "A shell's centre is the mean energy of the middle 80% of its filled states, over all its element's atoms, and its marks are the means around their 10% and 90% points. Its count includes its share of the bonds, so a formally empty shell has one too.", "Energies are from the valence-band top, and states are counted down to −12 eV, or −17 for Hg 5d and Cl 3p. A shell may have gaps between its marks, so its centre is a mean and needn't be a level. Weight in a distant band can pull a mark far out, and the centre too.", "The shares of the highest filled and the lowest empty state are means over any states that are degenerate with them. Those within 0.3 eV can differ, since a flatter band nearby can outweigh that state.", "The rest of the states lies in shells that aren't named, such as most elements' outer s, or in no orbital, as between the atoms. Most metals' empty p shells aren't projected on, so their neighbours' counts and shares take in part of that weight.", "These states are calculated without spin–orbit coupling, which would split Hg 5d.", "The remaining notes are on the crystal's structure and ground state.", "Without a U, the gap in r²SCAN+rVV10 of a compound with moments on an open d shell can be several times too narrow.", "r²SCAN+rVV10 can choose the wrong magnetic order, or give one to a crystal that really has none."], "caution": "The crystal's structure or ground state is in some doubt; see the notes after the results.", "values": {"filled_shells": {"Ag 4d": {"electrons_per_atom": 9.5, "centre_eV": -3.18, "lower_mark_eV": -4.6, "upper_mark_eV": -1.3}, "Hg 5d": {"electrons_per_atom": 9.9, "centre_eV": -5.56, "lower_mark_eV": -6.3, "upper_mark_eV": -3.8}, "Cl 3p": {"electrons_per_atom": 5.5, "centre_eV": -2.19, "lower_mark_eV": -4.6, "upper_mark_eV": -0.5}}, "shares_within_0.3_eV_of_the_valence_band_top_percent": {"Cl 3p": 76, "Ag 4d": 16, "Hg 5d": 5, "the rest": 2}, "shares_within_0.3_eV_of_the_conduction_band_bottom_percent": {"Cl 3p": 63, "Ag 4d": 35, "the rest": 2}, "shares_of_the_highest_filled_state_percent": {"Cl 3p": 72, "Ag 4d": 28}, "shares_of_the_lowest_empty_state_percent": {"Cl 3p": 61, "Ag 4d": 37, "the rest": 2}}, "structure": {"cell": {"a": 7.209, "b": 3.711, "c": 12.933, "beta": 118.3}, "sites": [["Ag", "2a", 0, 0, 0], ["Hg", "2d", 0.5, 0, 0.5], ["Cl", "4e", 0.015, 0.0018, 0.3751], ["Cl", "4e", 0.4693, 0.5993, 0.6329]], "relaxed_in": "r²SCAN+rVV10", "starting_structure": "a calculated one from the Alexandria database"}, "ground_state": {"method": "r²SCAN+rVV10", "program": "our DFT code", "energy_above_hull_meV_per_atom": 25, "magnetic_order": "antiferromagnetic"}, "notes_on_the_results": {"notes": ["The remaining notes are on the crystal's structure and ground state.", "A non-collinear magnetic order, of which none was calculated, is likely to be lower."]}, "run_times": {"this_property": ["Our DFT code, r²SCAN+rVV10 single point with density of states (12 atoms, 96 k-points, 600-point k-mesh for the density of states, spin-polarised): 1.7 min on 16 vCPUs (Intel Xeon)."]}}